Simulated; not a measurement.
{"formula": "YPO4", "space_group": "I4_1/amd", "property": "relaxed structure and ground state", "method": {"name": "r²SCAN", "program": "dft", "in_general": "The crystal is relaxed with density functional theory in a plane-wave PAW code, using r²SCAN, a meta-GGA functional, with spin. DFT starts from a learned potential's guess (PET-MAD or PET-OMat) where that lies near the starting structure, and from the starting structure too where the guess goes far. A few collinear magnetic orders are tried wherever a moment survives, and the relaxation keeps the starting symmetry unless such an order lowers it. All this is at 0 K, for perfectly ordered crystals, without zero-point energy, spin–orbit coupling, a Hubbard U or long-range dispersion forces."}, "structure": {"origin_choice": 2, "cell": {"a": 6.904, "c": 6.026}, "sites": [["Y", "4a", 0, 0.75, 0.125], ["P", "4b", 0, 0.25, 0.375], ["O", "16h", 0, 0.0754, 0.2157]], "relaxed_in": "r²SCAN", "starting_structure": "a measured one from the Crystallography Open Database", "before_relaxation": {"space_group": "I4_1/amd", "origin_choice": 2, "cell": {"a": 6.882, "c": 6.018}, "sites": [["Y", "4a", 0, 0.75, 0.125], ["P", "4b", 0, 0.25, 0.375], ["O", "16h", 0, 0.0749, 0.2147]]}}, "values": {"volume_Å3_per_atom": 11.97, "density_g_per_cm3": 4.25, "formation_energy_eV_per_atom": -3.301, "cohesive_energy_eV_per_atom": 6.45, "band_gap_eV": 6.59, "least_direct_gap_eV": 6.79, "magnetic_order": "none"}, "measured": ["Measured at an unlisted temperature: a = 6.882 Å and c = 6.018 Å (Milligan et al., Inorganica Chimica Acta 60, 39, 1982; COD 1530427). The relaxed volume is 0.8% larger. In the measured cell, the relaxed fractional coordinates put every atom within 0.01 Å of its measured place."], "notes_on_the_results": {"notes": ["Relaxed YPO₄: space group I4_1/amd, 12 atoms in the primitive cell, 11.97 Å³ per atom, 4.25 g/cm³", "Neighbours: Y has 8 O (4 at 2.31 and 4 at 2.38 Å) [distorted YO₈ triangular dodecahedron]. P has 4 O at 1.54 Å. O has 1 P at 1.54 Å and 2 Y at 2.31 and 2.38 Å. The shortest Y–Y distance is 3.77 Å.", "Formation energy: −3.301 eV per atom, from hcp Y (space group P6_3/mmc, ferromagnetic in r²SCAN, unlike the real metal; the moments lower it by about 40 meV per atom), black P (space group Cmce; measured enthalpies usually start from red P or else from white P, which lies higher) and O₂ molecules.", "Magnetism: no moments survive from a start with parallel spins.", "Band gap (r²SCAN): 6.59 eV, indirect, from Γ to a point near k = (0.36, 0.36, 0). The least direct gap is 6.79 eV, at a point near k = (0.19, 0.19, 0). Here k is in the reciprocal axes of the conventional cell."]}, "run_times": {"this_calculation": ["r²SCAN single point, 2 runs (12 atoms): 6 s (4×4×4 k-mesh, spin-polarised) and 6 s (256 k-points) on 4 vCPUs (AMD EPYC).", "r²SCAN relaxation (12 atoms, 4×4×4 k-mesh, 5 steps): 7 s on 4 vCPUs (AMD EPYC).", "r²SCAN single point with band energies, 3 runs (12 atoms, 4×4×4 k-mesh): from 4 s (bands at 10 k-points) to 8 s (bands at 61 k-points) on 4 vCPUs (AMD EPYC), summing to 17 s.", "Together these used 2.4 vCPU-minutes."]}}